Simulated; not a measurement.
{"formula": "Zn3In2O6", "space_group": "R3m", "property": "relaxed structure and formation energy", "method": {"name": "r²SCAN", "program": "dft", "known_error": "On oxides and halides in our tests, it missed measured formation enthalpies by 0.07 eV per atom and volumes by 1% on average. Its competing phases and elements may have used any of our builds. Put on one zero, their energies agreed within 0.13 meV per atom in nine of ten, but about one magnetic run in fifty ended in another state."}, "notes": ["A learned potential took the relaxation's first steps, and DFT finished it. No distortion of lower symmetry was looked for, except any that an order of spins or orbitals brings, so the crystal may be unstable against one.", "The hull is built from a list of measured and predicted phases of these elements, in the same method. Most of those were relaxed by a learned potential and then loosely by DFT, which in a few left the potential's cell as it was.", "A label such as Zn1 counts that element's sites, in the structure's order.", "The formation energy is relative to hcp Zn, tetragonal In and O₂ molecules.", "The relaxed crystal is itself among the listed phases, one from the Materials Project.", "The gap of an oxide of Zn, Cd, In or tetravalent Sn in r²SCAN is often half the real one."], "structure": {"cell": {"a": 3.409, "c": 41.712}, "sites": [["Zn", "3a", 0, 0, 0], ["Zn", "3a", 0, 0, 0.1312], ["Zn", "3a", 0, 0, 0.5239], ["In", "3a", 0, 0, 0.2619], ["In", "3a", 0, 0, 0.3992], ["O", "3a", 0, 0, 0.0673], ["O", "3a", 0, 0, 0.1784], ["O", "3a", 0, 0, 0.3471], ["O", "3a", 0, 0, 0.452], ["O", "3a", 0, 0, 0.571], ["O", "3a", 0, 0, 0.9536]], "relaxed_in": "r²SCAN", "before_relaxation": {"source": "a calculated one from the Alexandria database", "space_group": "R3m", "cell": {"a": 3.454, "c": 42.512}, "sites": [["Zn", "3a", 0, 0, 0], ["Zn", "3a", 0, 0, 0.1311], ["Zn", "3a", 0, 0, 0.5244], ["In", "3a", 0, 0, 0.2622], ["In", "3a", 0, 0, 0.3991], ["O", "3a", 0, 0, 0.0679], ["O", "3a", 0, 0, 0.1784], ["O", "3a", 0, 0, 0.3475], ["O", "3a", 0, 0, 0.4519], ["O", "3a", 0, 0, 0.5712], ["O", "3a", 0, 0, 0.9537]]}}, "values": {"formation_energy_eV_per_atom": -1.65, "energy_above_hull_meV_per_atom": 84, "cohesive_energy_eV_per_atom": 4.04, "band_gap_eV": 1.08, "gap_is_direct": true, "least_direct_gap_eV": 1.08, "density_g_per_cm3": 6.19, "volume_Å3_per_atom": 12.72, "magnetic_order": "none", "dimensions_of_bonding": 3, "is_polar": true, "nearest_neighbours_Å": {"Zn–O": 1.94, "In–O": 1.97}, "neighbours": {"Zn1 and Zn3": "4 O at 1.94 to 2.05 Å [ZnO₄ tetrahedron, angles 104 to 114°]", "Zn2": "5 O (1 at 1.97, 3 at 2.04 and 1 at 2.67 Å)", "In1": "6 O (3 at 2.21 and 3 at 2.23 Å) [InO₆ octahedron, angles 80 to 101°]", "In2": "5 O (3 at 1.97, 1 at 2.17 and 1 at 2.20 Å)", "O1": "3 In at 1.97 Å and 1 Zn at 2.67 Å", "O2": "4 Zn (1 at 1.97 and 3 at 2.03 Å)", "O3 and O4": "3 Zn at 2.04 to 2.05 Å and 1 In at 2.17 to 2.20 Å", "O5 and O6": "1 Zn at 1.94 to 1.96 Å and 3 In at 2.21 to 2.23 Å"}, "shortest_distances_of_other_pairs_Å": {"Zn–Zn": 3.16, "Zn–In": 3.36, "In–In": 3.41}, "lowest_mixture_of_other_formulas": [{"formula": "ZnO", "space_group": "P6_3mc", "share_of_atoms": 0.545, "formation_energy_eV_per_atom": -1.636, "structure_is_from": "the Materials Project"}, {"formula": "In2O3", "space_group": "Ia-3", "share_of_atoms": 0.455, "formation_energy_eV_per_atom": -1.851, "structure_is_from": "the Materials Project"}], "energy_above_that_mixture_meV_per_atom": 84}, "measured": ["Measured on In2O3(ZnO)3 (lamellar, wurtzite-type ZnO slabs interspersed with InO3 lamella, R-3m): band gap 2.6 eV."], "notes_on_the_results": {"notes": ["Through its 4 O, Zn1 shares corners with 6 Zn (Zn–O–Zn 112°) and 6 In. Through its 5 O, Zn2 shares edges with 3 In, and corners with 9 Zn (Zn–O–Zn 104 to 114°). Through its 4 O, Zn3 shares corners with 9 Zn (Zn–O–Zn 104 to 114°) and 3 In. Through its 6 O, In1 shares edges with 6 In, and corners with 6 Zn. Through its 5 O, In2 shares edges with 3 Zn, and corners with 3 Zn and 6 In (In–O–In 120°).", "Another structure of this formula, one from the Materials Project in space group P2_1/m, lies 44 meV per atom below the crystal. That structure has a formation energy of −1.694 eV per atom and 12.5 Å³ per atom, and is listed with 44 atoms in its primitive cell. On its own mesh of k-points, that structure's gap is 1.2 eV in r²SCAN.", "No moments survive from a start with parallel spins.", "The band gap is direct, at Γ."]}, "run_times": {"relaxation_and_ground_state": ["The learned potential PET-MAD, first guess at the structure, which DFT may not use (11 atoms): 11 s on 4 vCPUs (Intel Xeon).", "r²SCAN single point, 2 runs (11 atoms): 11 s (289 k-points) and 12 s (100 k-points, spin-polarised) on 4 vCPUs (AMD EPYC).", "r²SCAN relaxation (11 atoms, 100 k-points, 5 steps): 13 s on 4 vCPUs (AMD EPYC).", "r²SCAN single point with band energies, 2 runs (11 atoms, 100 k-points): 8 s (bands at 8 k-points) and 12 s (bands at 55 k-points) on 4 vCPUs (AMD EPYC).", "Together these used 4.5 vCPU-minutes."]}}